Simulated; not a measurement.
{"formula": "HfZr2Cu4Si4", "space_group": "Immm", "property": "band gap", "method": {"name": "HSE06, without phonons or spin–orbit coupling", "program": "dft", "known_error": "In our tests HSE06 closed several narrow gaps, of up to 0.3 eV, and an optical one of 0.75 eV. A zero can also be false where the real crystal has a lower symmetry."}, "structure": {"cell": {"a": 3.925, "b": 6.343, "c": 13.027}, "sites": [["Hf", "2a", 0, 0, 0], ["Zr", "4j", 0.5, 0, 0.3751], ["Cu", "8l", 0, 0.3079, 0.3302], ["Si", "4h", 0, 0.1929, 0.5], ["Si", "4i", 0, 0, 0.2145]], "relaxed_in": "r²SCAN", "starting_structure": "a calculated one from the Open Quantum Materials Database"}, "values": {"band_gap_eV": 0.0}, "ground_state": {"method": "r²SCAN", "program": "dft", "energy_above_hull_meV_per_atom": 13, "band_gap_eV": 0.0, "band_gap_with_spin_orbit_eV": 0.0, "magnetic_order": "none"}, "run_times": {"this_property": ["HSE06 single point with band energies (11 atoms, 135 k-points, bands at 13 k-points): 35 s on 16 vCPUs (AMD EPYC)."]}}